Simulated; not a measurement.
{"material": "Al(111) on B-ended AlB₂(0001) (aluminium diboride structure)", "family": "metal films on borides", "design": {"metal": "Al(111)", "substrate": "AlB2(0001):B"}, "interface": "Al(111) on B-ended AlB₂(0001) (aluminium diboride structure)", "metal_structure": "fcc", "model": "A clean film on a clean face, at 0 K. It is strained to a common cell with at least six of its atoms to a layer, and never to a smaller one or a multiple of that, even where the two lattices match, so it usually meets the face at many different sites. The work of adhesion is the work to part them, or twice the metal's surface energy if that is less. The contact angle follows from it by the Young–Dupré equation.", "method": "r²SCAN+rVV10 with PAW at 450 eV, in the DFT code. The learned potential PET-MAD searched for the face's reconstruction and the film's placing, and DFT relaxed the lowest that it found, with the ceramic's lower half held and the film's outer layers rigid. There is no dipole correction. Each material's crystal and surface energy, and an insulator's band edges, were calculated once beforehand, and aren't among this design's timed runs.", "check_against_measurements": {"summary": "The work of adhesion was compared with published wetting, mostly read at second hand (Samsonov 1973, Passerone 2006 and 2007, and others). Nearly all is of liquid drops, whose works were divided by 0.78, the median ratio of the liquids' measured tensions to the calculated surface energies. On 18 pairs, changes were 1.21 J/m² off, against 1.36 for predicting none. All 18 were calculated to wet fully, though 13 were measured at over 90°, perhaps on oxidised faces. Each value is then twice the metal's surface energy, whatever the substrate. With one disputed pair, Cu on TiB₂, the method is no better than predicting no change. The height is unchecked. Those pairs are all on TiB₂, ZrB₂ and HfB₂, so the other borides are unchecked, as are films of Sb, Bi and compounds.", "properties": {"work of adhesion": {"bar": "missed, with an error in a change of 1.21 J/m² where at most 0.45 was allowed, and 55% of signs right where 80% were needed", "least_change_taken_as_resolved": "1.3 J/m²"}}}, "warnings": ["This face's ending names its highest atoms, or an ionic crystal's highest cation, which needn't make up its whole outer plane."], "work_of_adhesion_J_per_m2": 2.06, "work_to_part_J_per_m2": 2.62, "work_to_part_before_sides_relax_J_per_m2": 2.71, "work_to_part_by_PET_MAD_J_per_m2": 2.14, "given_back_as_sides_relax_J_per_m2": {"film": 0.03, "ceramic": 0.06}, "contact_angle_degrees": 0, "metal_surface_energy_J_per_m2": 1.03, "ceramic_surface_energy_mean_of_both_faces_J_per_m2": 1.58, "first_layer_above_highest_ceramic_atom_angstrom": 1.99, "first_layer_to_nearest_ceramic_atom": {"Al–B": {"least_angstrom": 2.18, "mean_angstrom": 2.24, "film_atoms": 13, "film_atoms_near_the_least": 13, "near_means_within_angstrom": 0.35}, "Al–Al": {"least_angstrom": 3.28, "mean_angstrom": 3.74, "film_atoms": 13, "film_atoms_near_the_least": 1, "near_means_within_angstrom": 0.35}}, "in_the_top_angstrom_of_a_cell_of_the_bare_face": "2 B", "area_angstrom2": 93.1, "film_principal_strains": [0.0196, 0.0196], "angle_as_laid_between_film_shortest_in_plane_bond_and_face_shortest_repeat_degrees": 16.1, "k_mesh": [3, 3, 1], "crystals": ["AlB₂ is indexed in P6/mmm, with a = 2.994 Å, c = 3.259 Å, as DFT relaxed it. It started from the Materials Project's entry mp-944, which PET-MAD relaxed first."], "structure_relaxed_by_PET_MAD": {"cell_angstrom": [[8.981, 5.185, 0.0], [-8.981, 5.185, 0.0], [0.0, 0.0, 28.035]], "elements": ["B", "B", "B", "B", "B", "B", "B", "B", "B", "B", "B", "B", "B", "B", "B", "B", "B", "B", "B", "B", "B", "B", "B", "B", "Al", "Al", "Al", "Al", "Al", "Al", "Al", "Al", "Al", "Al", "Al", "Al", "B", "B", "B", "B", "B", "B", "B", "B", "B", "B", "B", "B", "B", "B", "B", "B", "B", "B", "B", "B", "B", "B", "B", "B", "Al", "Al", "Al", "Al", "Al", "Al", "Al", "Al", "Al", "Al", "Al", "Al", "B", "B", "B", "B", "B", "B", "B", "B", "B", "B", "B", "B", "B", "B", "B", "B", "B", "B", "B", "B", "B", "B", "B", "B", "Al", "Al", "Al", "Al", "Al", "Al", "Al", "Al", "Al", "Al", "Al", "Al", "Al", "Al", "Al", "Al", "Al", "Al", "Al", "Al", "Al", "Al", "Al", "Al", "Al", "Al", "Al", "Al", "Al", "Al", "Al", "Al", "Al", "Al", "Al", "Al", "Al", "Al", "Al", "Al", "Al", "Al", "Al", "Al", "Al", "Al", "Al", "Al", "Al", "Al", "Al", "Al", "Al", "Al", "Al", "Al", "Al", "Al", "Al", "Al", "Al", "Al", "Al", "Al"], "positions_angstrom": [[-4.512, 4.327, 13.703], [-3.008, 1.727, 13.767], [-1.51, 4.332, 13.772], [-0.015, 6.92, 13.658], [-0.004, 1.729, 13.77], [1.496, 4.33, 13.716], [2.982, 6.911, 13.646], [-7.491, 4.323, 13.64], [-6.002, 6.928, 13.788], [4.494, 4.32, 13.796], [-3.014, 6.907, 13.804], [-1.508, 9.498, 13.719], [-6.0, 3.45, 13.775], [4.477, 6.049, 13.692], [-3.013, 3.463, 13.79], [-1.507, 6.057, 13.695], [-1.505, 0.861, 13.785], [-0.004, 3.464, 13.796], [1.482, 6.057, 13.771], [-0.003, 8.647, 13.768], [-7.49, 6.046, 13.71], [2.988, 3.468, 13.648], [-4.511, 6.05, 13.65], [-2.999, 8.635, 13.638], [-5.998, 5.191, 12.169], [-4.488, 2.592, 12.174], [-3.004, 5.175, 12.177], [-1.509, 7.779, 12.171], [-1.506, 2.596, 12.173], [-0.021, 5.179, 12.175], [1.485, 7.781, 12.172], [-8.994, 5.204, 12.176], [1.474, 2.603, 12.177], [2.982, 5.188, 12.169], [-4.502, 7.781, 12.177], [5.989, 5.195, 12.176], [-4.489, 4.326, 10.52], [-2.996, 1.733, 10.532], [-1.491, 4.321, 10.533], [0.004, 6.91, 10.516], [-0.003, 1.723, 10.534], [1.501, 4.315, 10.52], [2.995, 6.916, 10.512], [-7.488, 4.318, 10.512], [2.992, 1.725, 10.526], [4.49, 4.322, 10.525], [-2.99, 6.913, 10.527], [7.479, 4.319, 10.522], [-5.986, 3.458, 10.524], [4.488, 6.052, 10.518], [-2.99, 3.462, 10.532], [-1.49, 6.049, 10.518], [-1.502, 0.863, 10.531], [0.004, 3.451, 10.532], [1.501, 6.045, 10.526], [-0.002, 8.64, 10.526], [1.495, 0.858, 10.52], [2.995, 3.451, 10.516], [-4.486, 6.05, 10.515], [5.985, 3.457, 10.513], [-5.987, 5.185, 8.888], [-4.49, 2.592, 8.888], [-2.994, 5.185, 8.888], [-1.497, 7.777, 8.888], [-1.497, 2.592, 8.888], [0.0, 5.185, 8.888], [1.497, 7.777, 8.888], [0.0, 0.0, 8.888], [1.497, 2.592, 8.888], [2.994, 5.185, 8.888], [4.49, 2.592, 8.888], [5.987, 5.185, 8.888], [-4.488, 4.321, 7.261], [-2.992, 1.728, 7.261], [-1.495, 4.321, 7.261], [0.002, 6.913, 7.261], [0.002, 1.728, 7.261], [1.499, 4.321, 7.261], [2.995, 6.913, 7.261], [-7.482, 4.321, 7.261], [-5.985, 6.913, 7.261], [4.492, 4.321, 7.261], [-2.992, 6.913, 7.261], [-1.495, 9.506, 7.261], [-5.985, 3.457, 7.26], [4.492, 6.05, 7.26], [-2.992, 3.457, 7.26], [-1.495, 6.05, 7.26], [-1.495, 0.865, 7.26], [0.002, 3.457, 7.26], [1.499, 6.05, 7.26], [0.002, 8.642, 7.26], [-7.482, 6.05, 7.26], [2.996, 3.457, 7.26], [-4.488, 6.05, 7.26], [-2.992, 8.642, 7.26], [-5.977, 5.18, 5.5], [-4.48, 2.587, 5.5], [-2.983, 5.18, 5.5], [-1.487, 7.772, 5.5], [-1.487, 2.587, 5.5], [0.01, 5.18, 5.5], [1.507, 7.772, 5.5], [-8.97, 5.18, 5.5], [1.507, 2.587, 5.5], [3.004, 5.18, 5.5], [-4.48, 7.772, 5.5], [5.997, 5.18, 5.5], [-0.102, 7.416, 15.786], [1.895, 9.4, 15.771], [-0.84, 10.162, 15.735], [-3.687, 11.016, 15.734], [2.615, 6.682, 15.78], [4.036, 11.404, 15.771], [1.292, 12.152, 15.718], [-1.527, 12.997, 15.462], [4.641, 8.662, 15.739], [-2.919, 8.266, 15.76], [3.292, 14.189, 15.766], [9.577, 9.854, 15.718], [6.793, 10.693, 15.719], [1.001, 6.226, 17.985], [3.078, 8.236, 17.988], [0.307, 9.034, 17.985], [-2.458, 9.846, 17.943], [-5.229, 10.622, 17.97], [5.171, 10.218, 17.948], [2.391, 11.013, 17.966], [-0.396, 11.832, 17.892], [5.858, 7.442, 17.898], [7.221, 12.229, 17.962], [4.458, 13.016, 17.962], [1.677, 13.799, 17.932], [7.912, 9.403, 17.887], [2.151, 5.043, 20.231], [4.223, 7.037, 20.231], [1.46, 7.835, 20.231], [-1.303, 8.632, 20.231], [-4.066, 9.43, 20.231], [6.296, 9.031, 20.231], [3.532, 9.829, 20.231], [0.769, 10.627, 20.231], [-1.994, 11.424, 20.231], [8.368, 11.026, 20.231], [5.605, 11.823, 20.231], [2.842, 12.621, 20.231], [0.078, 13.419, 20.231], [-0.152, 7.436, 22.534], [1.92, 9.43, 22.534], [-0.843, 10.228, 22.534], [-3.606, 11.026, 22.534], [2.611, 6.638, 22.534], [3.993, 11.424, 22.534], [1.23, 12.222, 22.534], [-1.534, 13.02, 22.534], [4.684, 8.632, 22.534], [-2.915, 8.234, 22.534], [3.302, 14.216, 22.534], [9.519, 9.829, 22.534], [6.756, 10.627, 22.534]]}, "structure_relaxed_by_DFT": {"cell_angstrom": [[8.981, 5.185, 0.0], [-8.981, 5.185, 0.0], [0.0, 0.0, 28.035]], "elements": ["B", "B", "B", "B", "B", "B", "B", "B", "B", "B", "B", "B", "B", "B", "B", "B", "B", "B", "B", "B", "B", "B", "B", "B", "Al", "Al", "Al", "Al", "Al", "Al", "Al", "Al", "Al", "Al", "Al", "Al", "B", "B", "B", "B", "B", "B", "B", "B", "B", "B", "B", "B", "B", "B", "B", "B", "B", "B", "B", "B", "B", "B", "B", "B", "Al", "Al", "Al", "Al", "Al", "Al", "Al", "Al", "Al", "Al", "Al", "Al", "B", "B", "B", "B", "B", "B", "B", "B", "B", "B", "B", "B", "B", "B", "B", "B", "B", "B", "B", "B", "B", "B", "B", "B", "Al", "Al", "Al", "Al", "Al", "Al", "Al", "Al", "Al", "Al", "Al", "Al", "Al", "Al", "Al", "Al", "Al", "Al", "Al", "Al", "Al", "Al", "Al", "Al", "Al", "Al", "Al", "Al", "Al", "Al", "Al", "Al", "Al", "Al", "Al", "Al", "Al", "Al", "Al", "Al", "Al", "Al", "Al", "Al", "Al", "Al", "Al", "Al", "Al", "Al", "Al", "Al", "Al", "Al", "Al", "Al", "Al", "Al", "Al", "Al", "Al", "Al", "Al", "Al"], "positions_angstrom": [[-4.506, 4.328, 13.713], [-3.009, 1.736, 13.751], [-1.503, 4.33, 13.756], [-0.008, 6.925, 13.661], [-0.01, 1.728, 13.753], [1.493, 4.328, 13.726], [2.977, 6.916, 13.659], [-7.488, 4.32, 13.654], [-6.002, 6.922, 13.759], [4.487, 4.327, 13.764], [-3.005, 6.912, 13.764], [-1.506, 9.505, 13.721], [-5.999, 3.459, 13.74], [4.481, 6.058, 13.703], [-3.006, 3.468, 13.772], [-1.504, 6.053, 13.708], [-1.511, 0.866, 13.768], [-0.005, 3.459, 13.776], [1.487, 6.056, 13.741], [-0.007, 8.645, 13.736], [-7.497, 6.05, 13.716], [2.991, 3.468, 13.654], [-4.511, 6.056, 13.657], [-3.0, 8.637, 13.652], [-5.996, 5.19, 12.205], [-4.489, 2.592, 12.208], [-3.003, 5.177, 12.211], [-1.507, 7.78, 12.206], [-1.505, 2.597, 12.195], [-0.018, 5.181, 12.209], [1.487, 7.781, 12.2], [-8.991, 5.2, 12.209], [1.478, 2.603, 12.212], [2.984, 5.188, 12.206], [-4.5, 7.781, 12.209], [5.988, 5.194, 12.212], [-4.494, 4.326, 10.526], [-2.998, 1.73, 10.528], [-1.498, 4.323, 10.529], [-0.003, 6.912, 10.518], [-0.004, 1.727, 10.529], [1.498, 4.32, 10.527], [2.993, 6.916, 10.518], [-7.489, 4.323, 10.517], [2.991, 1.73, 10.528], [4.488, 4.321, 10.528], [-2.997, 6.914, 10.529], [7.477, 4.319, 10.527], [-5.991, 3.459, 10.526], [4.486, 6.053, 10.526], [-2.998, 3.46, 10.529], [-1.497, 6.05, 10.525], [-1.502, 0.863, 10.529], [-0.001, 3.457, 10.53], [1.496, 6.05, 10.527], [-0.004, 8.641, 10.526], [1.492, 0.863, 10.527], [2.991, 3.458, 10.518], [-4.494, 6.05, 10.519], [5.984, 3.458, 10.518], [-5.987, 5.185, 8.888], [-4.49, 2.592, 8.888], [-2.994, 5.185, 8.888], [-1.497, 7.777, 8.888], [-1.497, 2.592, 8.888], [0.0, 5.185, 8.888], [1.497, 7.777, 8.888], [0.0, 0.0, 8.888], [1.497, 2.592, 8.888], [2.994, 5.185, 8.888], [4.49, 2.592, 8.888], [5.987, 5.185, 8.888], [-4.488, 4.321, 7.261], [-2.992, 1.728, 7.261], [-1.495, 4.321, 7.261], [0.002, 6.913, 7.261], [0.002, 1.728, 7.261], [1.499, 4.321, 7.261], [2.995, 6.913, 7.261], [-7.482, 4.321, 7.261], [-5.985, 6.913, 7.261], [4.492, 4.321, 7.261], [-2.992, 6.913, 7.261], [-1.495, 9.506, 7.261], [-5.985, 3.457, 7.26], [4.492, 6.05, 7.26], [-2.992, 3.457, 7.26], [-1.495, 6.05, 7.26], [-1.495, 0.865, 7.26], [0.002, 3.457, 7.26], [1.499, 6.05, 7.26], [0.002, 8.642, 7.26], [-7.482, 6.05, 7.26], [2.996, 3.457, 7.26], [-4.488, 6.05, 7.26], [-2.992, 8.642, 7.26], [-5.977, 5.18, 5.5], [-4.48, 2.587, 5.5], [-2.983, 5.18, 5.5], [-1.487, 7.772, 5.5], [-1.487, 2.587, 5.5], [0.01, 5.18, 5.5], [1.507, 7.772, 5.5], [-8.97, 5.18, 5.5], [1.507, 2.587, 5.5], [3.004, 5.18, 5.5], [-4.48, 7.772, 5.5], [5.997, 5.18, 5.5], [-0.114, 7.423, 15.816], [1.909, 9.398, 15.813], [-0.845, 10.185, 15.774], [-3.662, 11.019, 15.769], [2.609, 6.659, 15.818], [4.032, 11.402, 15.805], [1.263, 12.155, 15.757], [-1.527, 12.995, 15.476], [4.666, 8.643, 15.775], [-2.915, 8.256, 15.8], [3.284, 14.183, 15.798], [9.554, 9.834, 15.757], [6.796, 10.663, 15.758], [1.004, 6.226, 18.093], [3.082, 8.231, 18.097], [0.309, 9.027, 18.094], [-2.46, 9.837, 18.055], [-5.224, 10.613, 18.07], [5.17, 10.221, 18.053], [2.394, 11.011, 18.07], [-0.392, 11.829, 18.004], [5.858, 7.436, 18.01], [7.224, 12.225, 18.066], [4.458, 13.012, 18.066], [1.685, 13.795, 18.04], [7.912, 9.404, 18.002], [2.156, 5.038, 20.354], [4.228, 7.032, 20.354], [1.465, 7.829, 20.354], [-1.298, 8.627, 20.354], [-4.062, 9.425, 20.354], [6.3, 9.026, 20.354], [3.537, 9.824, 20.354], [0.774, 10.621, 20.354], [-1.989, 11.419, 20.354], [8.373, 11.02, 20.354], [5.61, 11.818, 20.354], [2.846, 12.616, 20.354], [0.083, 13.413, 20.354], [-0.147, 7.431, 22.657], [1.925, 9.425, 22.657], [-0.838, 10.222, 22.657], [-3.601, 11.02, 22.657], [2.616, 6.633, 22.657], [3.998, 11.419, 22.657], [1.235, 12.217, 22.657], [-1.529, 13.014, 22.657], [4.689, 8.627, 22.657], [-2.91, 8.228, 22.657], [3.307, 14.211, 22.657], [9.524, 9.824, 22.657], [6.761, 10.621, 22.657]]}, "work_of_adhesion_is_capped": "The calculated work to part is larger than the metal's own work of cohesion, so the work of adhesion is the latter. The work to part is the interface's, and a margin of under about 0.1 J/m² doesn't settle which would break first.", "run_times": ["search of a film's placings with PET-MAD (160 atoms): 67 s on 16 vCPUs (Intel Xeon).", "r²SCAN+rVV10 relaxation of a slab, 5 runs (52 to 160 atoms): 41 to 214 s each on 16 vCPUs (AMD EPYC, Intel Xeon)."]}